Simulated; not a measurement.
{"title": "BH₃(g) → BH₂* + H*, at the two atoms of the upper terrace's last dimer (bare Si and bare Si) on Si(001)-2×1 with rebonded SB steps", "sort": "dissociative adsorption", "process": "epitaxy on Si from the vapour, or its doping, pretreatment or contamination", "equation": "BH₃(g) → BH₂* + H*", "surface": "Si(001)-2×1 with rebonded SB steps: a strip of the top layer, three dimers long, that repeats every eight surface spacings. The steps cross its dimer rows, and the lower terrace's first atoms are bonded to their edges. It is clean. The site is the two atoms of the upper terrace's last dimer (Si and Si), which are bare. In the equation, * marks a group on the surface.", "molecules": ["borane"], "series": [{"series": "dissociative adsorption, as the site changes (reaction: BH₃(g) → BH₂* + H*; crystal: Si; face: (001)-2×1 with rebonded SB steps; cover of the other sites: none)", "what_changes": "the site", "here": "at the two atoms of the upper terrace's last dimer (bare Si and bare Si)"}, {"series": "dissociative adsorption, as the reaction changes (crystal: Si; face: (001)-2×1 with rebonded SB steps; cover of the other sites: none; at the two atoms of the upper terrace's last dimer (bare Si and bare Si))", "what_changes": "the reaction", "here": "BH₃(g) → BH₂* + H*"}, {"series": "dissociative adsorption, as the cover of the other sites changes (reaction: BH₃(g) → BH₂* + H*; crystal: Si; face: (001)-2×1 with rebonded SB steps; at the two atoms of the upper terrace's last dimer (bare Si and bare Si))", "what_changes": "the cover of the other sites", "here": "none"}], "method": {"slab": "The slab has 7 atomic layers, and was built at the bulk's r²SCAN+rVV10 lattice constants. Its lowest two layers are held, as is the underside's ending of H. The top's reconstruction and cover were chosen, and weren't tested against others. For this record DFT relaxed all but the 128 held atoms of the slab's 268 (Si₂₀₄H₆₄), in a periodic cell of 15.37 by 30.75 Å at 90° (4.73 nm²) that is 25 Å high.", "dft": "Plane-wave PAW DFT in our DFT code, with a cutoff of 510 eV (around which the plane waves fade out), the single k-point (0.25, 0.25), Gaussian smearing of 0.02 eV and a dipole correction. Each gas is one molecule in a box, at the same cutoff. Structures were converged on r²SCAN+rVV10's own forces, to 0.03 eV/Å unless a doubt says otherwise, by our optimiser, in which a learned potential only chooses the next point. Each energy is then a single point with a search for lower electronic states, magnetic ones included. The values in HSE06-D3(BJ), rev-vdW-DF2 and RPBE are such single points on r²SCAN+rVV10's structures, and not those methods' own minima or saddles. RPBE has no dispersion term, so can put a state that dispersion binds, as it does a large adsorbed molecule, far too high.", "search": "Paths were searched with the potential PET-MAD (PET-MAD-S 1.6, learned from r²SCAN without spin), with D3(BJ) added. From 2 choices of reacting atoms it relaxed 217 poses with the bonds half made, tried to climb from 29 of them to saddles, and drove the bonds from 20 other starts, and found 20 paths, repeats included. Some of those tries were on this slab with its other bare atoms of group IV capped by H, since the potential can let them catch the fragments. A saddle from there was only a first guess on the bare slab. 3 of the lowest paths were then tried in DFT. The record gives one that runs downhill from the gas if there is one, and otherwise the lowest, preferring those without side reactions. Each saddle has a negative curvature in DFT, and was followed down on both sides. A lower path, or another reaction altogether, may exist. Any barrier between the gas and the path's start wasn't searched for in DFT. For the product, DFT also began from a like step's form, with this step's elements put in and relaxed on a learned potential.", "zero_point_terms": "They are harmonic, from the vibrations of 11 atoms at and around the reacting bonds, with all the others held. Each is for r²SCAN+rVV10's own states, and needn't suit a method whose value is between others.", "warnings": "The optimiser's points go through the program's interface for dynamics, which can warn of a trajectory's energy whenever the search jumps to an unrelated structure. A real change of electronic state at a given structure shows against its single point, and is then listed as a doubt."}, "known_errors": ["This sort of step missed our check against measurements. Against 3 measured activation energies of hydrides' and HCl's sticking on Si(001) and Ge(001), with zero-point terms added and the lowest of our mechanisms for each, r²SCAN+rVV10 was off by 0.33 eV on average (98% of their mean size), and too low in each. On the same structures the error was 0.26 eV (77%) in HSE06-D3(BJ), 0.21 eV (62%) in rev-vdW-DF2, 0.19 eV (57%) in RPBE. An apparent activation energy of sticking is only a rough measure of the saddle's energy from the gas.", "In 94 random steps of this kind, a second search with two to four times the tries found a path more than 0.1 eV lower, or one with no barrier, in 6, where barriers averaged 1.0 eV. Six slower ones hadn't ended, and neither search can find a mechanism that wasn't among its routes.", "On our structures, mostly of non-metals, VASP's single points repeated 133 of r²SCAN+rVV10's barriers to 0.008 eV on average (1% of their mean size), and 159 reaction energies to 0.012 eV (1%). A finer k-mesh moved such values by under 0.01 eV on average (under 1%), and by 0.17 eV at most.", "Energies are electronic ones, extrapolated to no smearing, with no zero-point, thermal or entropy terms and no spin–orbit coupling. They hold for this slab and coverage, and the slab's size wasn't varied for this case."], "doubts": ["Some of these results are doubtful; see the notes after them."], "reacting_bonds": {"site_and_mechanism": "BH₂ goes to a surface Si atom and H to the other", "bonds_to_form": ["B269–Si3", "H270–Si4"], "bonds_to_break": ["B269–H270"]}, "outcome": "One saddle was found on the path.", "values": [{"quantity": "barrier", "definition": "The energy of the saddle less that of the path's start.", "eV": {"r²SCAN+rVV10": 0.1, "HSE06-D3(BJ)": 0.1, "rev-vdW-DF2": 0.09, "RPBE": 0.1}, "agreement": "The slab's 3 methods with dispersion span 0.01 eV.", "zero_point_term_to_add_eV": {"r²SCAN+rVV10": -0.05}}, {"quantity": "saddle's energy from the gas", "definition": "The energy of the saddle less that of the reactants apart. It's negative where the saddle lies below the gas's level.", "eV": {"r²SCAN+rVV10": -2.03, "HSE06-D3(BJ)": -2.02, "rev-vdW-DF2": -1.81, "RPBE": -1.55}, "agreement": "The slab's 3 methods with dispersion agree on the sign, and span 0.22 eV, or 11% of r²SCAN+rVV10's value. RPBE, without dispersion, has the same sign as r²SCAN+rVV10.", "zero_point_term_to_add_eV": {"r²SCAN+rVV10": 0.06}}, {"quantity": "reverse barrier", "definition": "The energy of the saddle less that of the path's end.", "eV": {"r²SCAN+rVV10": 0.02, "HSE06-D3(BJ)": 0.01, "rev-vdW-DF2": 0.03, "RPBE": 0.03}, "agreement": "The slab's 3 methods with dispersion span 0.02 eV.", "zero_point_term_to_add_eV": {"r²SCAN+rVV10": -0.01}}, {"quantity": "adsorption energy", "definition": "The energy of the path's start less that of the reactants apart. It's negative where the gas binds. In that state Si3–B269 formed already, though none of the step's bonds has parted. Only places near the reacting sites were searched.", "eV": {"r²SCAN+rVV10": -2.12, "HSE06-D3(BJ)": -2.12, "rev-vdW-DF2": -1.9, "RPBE": -1.65}, "agreement": "The slab's 3 methods with dispersion agree on the sign, and span 0.22 eV, or 10% of r²SCAN+rVV10's value. RPBE, without dispersion, has the same sign as r²SCAN+rVV10.", "zero_point_term_to_add_eV": {"r²SCAN+rVV10": 0.11}}, {"quantity": "reaction energy", "definition": "The energy of the path's end less that of the reactants apart. It's negative where the step releases energy. The product is the minimum in which this path ends, and may not be the lowest.", "eV": {"r²SCAN+rVV10": -2.05, "HSE06-D3(BJ)": -2.03, "rev-vdW-DF2": -1.84, "RPBE": -1.58}, "agreement": "The slab's 3 methods with dispersion agree on the sign, and span 0.21 eV, or 10% of r²SCAN+rVV10's value. RPBE, without dispersion, has the same sign as r²SCAN+rVV10.", "zero_point_term_to_add_eV": {"r²SCAN+rVV10": 0.07}}, {"quantity": "reaction energy to the lowest product found", "definition": "The same equation's energy, to the lowest product found, which DFT relaxed from a form that this or a like step had reached. This case's series take this value. Its route or site, before it relaxed: BH₂ goes to a surface Si atom and H to the other. In it Si3 is bonded to B269, Si4, Si31 and Si27; Si4 is bonded to H270, Si3, Si32 and Si28; B269 is bonded to H271, H272, Si3 and Si27; H270 is bonded to Si4. It has unpaired, opposed spins, unlike the path's end.", "eV": {"r²SCAN+rVV10": -2.54, "HSE06-D3(BJ)": -2.6, "rev-vdW-DF2": -2.34, "RPBE": -2.01}, "agreement": "The slab's 3 methods with dispersion agree on the sign, and span 0.26 eV, or 10% of r²SCAN+rVV10's value. RPBE, without dispersion, has the same sign as r²SCAN+rVV10."}], "notes": ["No rate is given, since the barrier or the vibrations that were calculated don't support one.", "HSE06-D3(BJ)'s values are less sure, since the program warned of the surface before the step, the path's start, the saddle and the path's end (dispersion reference change)."], "states": {"about": "All of these are r²SCAN+rVV10's, unless a key names another method. An atom's number is its place in the cell, and a bonded neighbour is any atom within about 1.3 times the sum of the covalent radii, which at a saddle can be a mere contact. Energies count from the surface before the step, with any arriving gas far away. An imaginary wavenumber is from DFT's curvature along a direction that the optimiser's model gave, so its size is a lower limit. Stiff vibrations are the harmonic ones above 1300 cm⁻¹, of the atoms around the reacting bonds alone. Bader's charges are left out where their basins were doubtful, and on a slab with covalent bonds between like atoms, where their signs can mislead. Löwdin's are on another scale, and are too positive by the electrons that their orbitals miss, as their mean shows. A slab's gap and edges are those of the whole thin slab at its k-points, surface states and underside included, so they aren't the material's own. Those points omit Γ, so they can overstate even the slab's gap, and serve only to compare states. Where a molecule has no bound empty level, its LUMO is a state of its box. The dipole is the whole cell's, and is positive where its positive end is on top.", "in_order": [{"state": "the surface before the step", "is": "a minimum", "bonded_neighbours_Å": {"Si3": "Si4 2.31, Si27 2.44, Si31 2.46", "Si4": "Si3 2.31, Si28 2.35, Si32 2.43, Si59 2.86"}, "loewdin_charges_e": {"Si3": -0.09, "Si4": 0.18, "mean of all atoms": 0.04}, "gap_eV": {"r²SCAN+rVV10": 0.39, "HSE06-D3(BJ)": 0.65}, "band_edges_from_the_vacuum_eV": {"r²SCAN+rVV10": {"highest_filled": -5.05, "lowest_empty": -4.66}, "HSE06-D3(BJ)": {"highest_filled": -5.15, "lowest_empty": -4.49}}, "dipole_e_Å": -0.39}, {"state": "the arriving gas", "is": "a molecule of BH₃", "lengths_Å": {"B269–H270": 1.19}, "stiff_vibrations_per_cm": [2560, 2691, 2692], "bonded_neighbours_Å": {"B269": "H271 1.19, H272 1.19, H270 1.19", "H270": "B269 1.19"}, "loewdin_charges_e": {"B269": 0.02, "H270": 0.06, "mean of all atoms": 0.05}, "homo_lumo_gap_eV": {"r²SCAN+rVV10": 6.27, "HSE06-D3(BJ)": 7.17}}, {"state": "the path's start", "is": "a minimum", "energy_eV": -2.12, "lengths_Å": {"B269–Si3": 2.04, "H270–Si4": 1.62, "B269–H270": 1.41}, "stiff_vibrations_per_cm": [1348, 1682, 2531, 2623], "bonded_neighbours_Å": {"Si3": "B269 2.04, Si4 2.35, Si27 2.42, Si31 2.44", "Si4": "H270 1.62, B269 2.29, Si3 2.35, Si28 2.41, Si32 2.43", "B269": "H272 1.20, H271 1.20, H270 1.41, Si3 2.04, Si4 2.29", "H270": "B269 1.41, Si4 1.62"}, "loewdin_charges_e": {"Si3": 0.16, "Si4": 0.31, "B269": -0.48, "H270": 0.1, "mean of all atoms": 0.04}, "gap_eV": {"r²SCAN+rVV10": 0.4, "HSE06-D3(BJ)": 0.68}, "dipole_e_Å": -0.45, "other_bonds_since_the_reactants": "Si4–B269 formed"}, {"state": "the saddle", "is": "a saddle", "energy_eV": -2.03, "lengths_Å": {"B269–Si3": 1.97, "H270–Si4": 1.52, "B269–H270": 1.98}, "angles_deg": {"H270–B269–Si3": 101, "B269–H270–Si4": 91}, "imaginary_wavenumber_per_cm": 255, "stiff_vibrations_per_cm": [2026, 2562, 2660], "bonded_neighbours_Å": {"Si3": "B269 1.97, Si4 2.42, Si27 2.42, Si31 2.45", "Si4": "H270 1.52, Si28 2.42, Si3 2.42, Si32 2.43, B269 2.51", "B269": "H272 1.19, H271 1.19, Si3 1.97, Si4 2.51", "H270": "Si4 1.52"}, "loewdin_charges_e": {"Si3": 0.19, "Si4": 0.22, "B269": -0.33, "H270": 0.02, "mean of all atoms": 0.04}, "gap_eV": {"r²SCAN+rVV10": 0.4, "HSE06-D3(BJ)": 0.67}, "dipole_e_Å": -0.41}, {"state": "the path's end", "is": "a minimum", "energy_eV": -2.05, "lengths_Å": {"B269–Si3": 1.95, "H270–Si4": 1.5, "B269–H270": 2.51}, "stiff_vibrations_per_cm": [2127, 2567, 2662], "bonded_neighbours_Å": {"Si3": "B269 1.95, Si27 2.43, Si31 2.46, Si4 2.47", "Si4": "H270 1.50, Si28 2.42, Si32 2.44, Si3 2.47", "B269": "H272 1.19, H271 1.19, Si3 1.95", "H270": "Si4 1.50"}, "loewdin_charges_e": {"Si3": 0.21, "Si4": 0.2, "B269": -0.27, "H270": -0.02, "mean of all atoms": 0.04}, "gap_eV": {"r²SCAN+rVV10": 0.4, "HSE06-D3(BJ)": 0.67}, "dipole_e_Å": -0.39}]}, "structures": {"about": "Positions in Å of the reacting groups and the atoms that hold them, with the vacuum along +z. The slab is periodic in its plane, so two bonded atoms may be printed a cell apart. The minima and saddles are r²SCAN+rVV10's.", "the path's start": "Si3 8.36 15.04 14.90; Si4 10.70 14.99 14.67; Si27 7.75 13.13 13.54; Si28 11.44 12.98 13.59; Si31 7.79 17.15 13.83; Si32 11.42 17.14 13.82; B269 9.48 15.02 16.60; H270 10.85 15.03 16.28; H271 9.46 16.06 17.19; H272 9.47 13.99 17.21", "the saddle": "Si3 8.36 15.03 14.91; Si4 10.78 14.99 14.81; Si27 7.75 13.13 13.53; Si28 11.44 13.01 13.59; Si31 7.80 17.15 13.82; Si32 11.42 17.12 13.82; B269 9.16 15.01 16.72; H270 11.09 15.02 16.30; H271 9.32 16.05 17.28; H272 9.32 13.98 17.29", "the path's end": "Si3 8.35 15.02 14.93; Si4 10.82 14.98 14.88; Si27 7.75 13.13 13.53; Si28 11.44 13.03 13.59; Si31 7.80 17.14 13.82; Si32 11.41 17.10 13.82; B269 8.88 15.00 16.80; H270 11.34 15.02 16.29; H271 9.09 16.04 17.36; H272 9.08 13.96 17.36"}, "notes_on_the_results": {"doubts": ["In at least one state a bare dimer is flat, with opposed spins, where the clean face's are buckled. The values may include that change, whose sign depends on the method.", "Each slab's structure was made without spin, and wasn't made again where a single point found a lower state, to keep the steps buckled. ", "The single point of the lowest product has a force of 0.18 eV/Å, where the run that made its structure had 0.02. That run had no spin, and the single point has moments.", "The program warned of the lowest product in HSE06-D3(BJ) (dispersion reference change)."]}, "run_times": ["relaxations with the learned potential PET-MAD and D3(BJ) (268 atoms): 100 s on 8 vCPUs (AMD EPYC).", "r²SCAN+rVV10 relaxation in our DFT code, with the learned potential PET-MAD choosing the steps, 6 runs (268 to 272 atoms): 208 to 1,259 s each on 16 vCPUs (AMD EPYC, AMD EPYC 9755).", "a run of our DFT code that needed more memory, 12 runs (268 to 272 atoms): 148 to 620 s each on 16 vCPUs (AMD EPYC, AMD EPYC 9755, Intel Xeon 6975P-C).", "r²SCAN+rVV10 single point in our DFT code, with a search for lower electronic states, 9 runs (268 to 272 atoms): 359 to 2,788 s each on 32 vCPUs (AMD EPYC, AMD EPYC 9755).", "search for the step's paths with the learned potential PET-MAD and D3(BJ), 2 runs (272 to 298 atoms): 3,244 to 3,539 s each on 16 vCPUs (AMD EPYC).", "r²SCAN+rVV10 relaxation of a molecule in our DFT code, with the learned potential PET-MAD choosing the steps (4 atoms): 18 s on 8 vCPUs (AMD EPYC).", "r²SCAN+rVV10 single point of a molecule in our DFT code, with a search for lower electronic states (4 atoms): 20 s on 8 vCPUs (AMD EPYC).", "r²SCAN+rVV10 search for saddles and their ends in our DFT code, with the learned potential PET-MAD choosing the steps (272 atoms): 1,629 s on 16 vCPUs (AMD EPYC).", "rev-vdW-DF2 single point in our DFT code, with a search for lower electronic states, 2 runs (268 to 272 atoms): 178 to 686 s each on 32 vCPUs (AMD EPYC, AMD EPYC 9755).", "RPBE single point in our DFT code, with a search for lower electronic states, 2 runs (268 to 272 atoms): 358 to 1,302 s each on 16 vCPUs (AMD EPYC, AMD EPYC 9755).", "HSE06-D3(BJ) single point in our DFT code, with a search for lower electronic states (272 atoms): 106 s on one H100.", "rev-vdW-DF2 single point of a molecule in our DFT code, with a search for lower electronic states (4 atoms): 9 s on 8 vCPUs (AMD EPYC).", "RPBE single point of a molecule in our DFT code, with a search for lower electronic states (4 atoms): 6 s on 8 vCPUs (AMD EPYC).", "HSE06-D3(BJ) single point of a molecule in our DFT code, with a search for lower electronic states (4 atoms): 12 s on 8 vCPUs (AMD EPYC).", "HSE06-D3(BJ) single point in our DFT code, with a search for lower electronic states (268 atoms): 55 s on one H200.", "rev-vdW-DF2 single points on 3 structures in our DFT code, with a search for lower electronic states (272 atoms): 1,034 s on 32 vCPUs (AMD EPYC).", "RPBE single points on 3 structures in our DFT code, with a search for lower electronic states (272 atoms): 1,935 s on 16 vCPUs (AMD EPYC).", "HSE06-D3(BJ) single points on 3 structures in our DFT code, with a search for lower electronic states (272 atoms): 191 s on one H200.", "r²SCAN+rVV10 force constants by finite differences in our DFT code, 4 runs (268 to 272 atoms): 1,745 to 4,283 s each on 16 vCPUs (AMD EPYC).", "r²SCAN+rVV10 force constants by finite differences in our DFT code (4 atoms): 39 s on 8 vCPUs (AMD EPYC)."]}